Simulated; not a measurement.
{"formula": "BaSrZnWO6", "space_group": "F-43m", "property": "electric field gradients and quadrupole couplings", "method": {"name": "r²SCAN", "program": "dft", "known_error": "In our tests on 74 crystals, 83 quadrupole couplings of various elements lay typically 10% from the measured ones, and within 25% four times in five, though small ones can be far off."}, "notes": ["The gradients are for atoms at rest. Vzz is the tensor's principal value of largest size. A coupling is the size of eQVzz/h, for the isotope's tabulated quadrupole moment Q (Stone, IAEA, INDC(NDS)-0833, 2021).", "Spin–orbit coupling is left out, which can move the gradients at and beside W. In our tests it moved some heavy elements' by next to nothing, and Bi's in Bi₂Se₃ by over half.", "The remaining notes are on the crystal's structure and ground state.", "In a wide-gap oxide of Ti, V, Nb, Ta, Mo or W, the gap in r²SCAN is typically 0 to 15% below the measured edge of absorption, by our tests."], "values": {"sites": {"Ba": {"Vzz_1e21_V_per_m2": 0.0}, "Sr": {"Vzz_1e21_V_per_m2": 0.0}, "Zn": {"Vzz_1e21_V_per_m2": 0.0}, "W": {"Vzz_1e21_V_per_m2": 0.0}, "O": {"Vzz_1e21_V_per_m2": 2.56, "asymmetry": 0.34, "Vzz_axis": "along ⟨100⟩ (along its bonds to W and Zn)", "isotope": "17O", "quadrupole_coupling_size_MHz": 1.58, "highest_NQR_line_MHz": 0.465}}}, "structure": {"cell": {"a": 8.039}, "sites": [["Ba", "4a", 0, 0, 0], ["Sr", "4b", 0.5, 0.5, 0.5], ["Zn", "4c", 0.25, 0.25, 0.25], ["W", "4d", 0.75, 0.75, 0.75], ["O", "24g", 0.5111, 0.25, 0.25]], "relaxed_in": "r²SCAN", "starting_structure": "a calculated one from the Materials Project"}, "ground_state": {"method": "r²SCAN", "program": "dft", "energy_above_hull_meV_per_atom": 13, "magnetic_order": "none"}, "notes_on_the_results": {"notes": ["By Löwdin's projections, O's p orbital along the axis of Vzz holds 1.65 electrons, and the two across it 1.68 each on average. These counts move charge from anions to cations, so they compare only between sites with like neighbours, and to about 0.03 electron. In our tests an imbalance of under 0.2 electron followed the gradient poorly."]}, "run_times": {"this_property": ["r²SCAN single point with electric field gradients (10 atoms, 7×7×7 k-mesh): 6 s on 4 vCPUs (AMD EPYC).", "r²SCAN single point (10 atoms, 7×7×7 k-mesh): 6 s on 4 vCPUs (AMD EPYC).", "Together these used 48 vCPU-seconds."]}}